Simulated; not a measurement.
{"formula": "Zr7O11N2", "space_group": "P1", "property": "spin–orbit splittings at the band edges", "method": {"name": "r²SCAN with spin–orbit coupling", "program": "dft", "known_error": "In our tests on 11 semiconductors with no atom heavier than tellurium, r²SCAN's split-off energies were typically 5% under the measured ones (in Carrier and Wei, arXiv:cond-mat/0403409), while its gaps are usually too narrow, and its spin splittings have had only one test against measurement (Sakano et al., arXiv:1205.3005)."}, "notes": ["The bands, and so the gap, were made self-consistent with spin–orbit coupling, with no atom moved.", "Coordinates of k are in the reciprocal axes of the conventional cell.", "The remaining notes are on the crystal's structure and ground state.", "The gap in r²SCAN is typically 20 to 30% too narrow, by our tests."], "structure": {"cell": {"a": 8.08, "b": 8.09, "c": 8.12, "alpha": 72.8, "beta": 72.28, "gamma": 72.46}, "sites": [["Zr", "1a", 0, 0, 0], ["Zr", "1a", 0.0128, 0.8403, 0.6352], ["Zr", "1a", 0.0834, 0.5769, 0.284], ["Zr", "1a", 0.1568, 0.3866, 0.9206], ["Zr", "1a", 0.2127, 0.1876, 0.5854], ["Zr", "1a", 0.3302, 0.9456, 0.2369], ["Zr", "1a", 0.3958, 0.6948, 0.8932], ["Zr", "1a", 0.4401, 0.5077, 0.5375], ["Zr", "1a", 0.5212, 0.317, 0.1823], ["Zr", "1a", 0.6052, 0.1012, 0.7932], ["Zr", "1a", 0.6917, 0.8857, 0.4111], ["Zr", "1a", 0.7474, 0.702, 0.0441], ["Zr", "1a", 0.8064, 0.491, 0.7146], ["Zr", "1a", 0.893, 0.2254, 0.3389], ["O", "1a", 0.1144, 0.0537, 0.4419], ["O", "1a", 0.1201, 0.144, 0.1164], ["O", "1a", 0.2007, 0.9408, 0.7674], ["O", "1a", 0.2087, 0.8007, 0.1162], ["O", "1a", 0.2517, 0.7353, 0.4468], ["O", "1a", 0.2734, 0.5959, 0.7648], ["O", "1a", 0.2855, 0.4717, 0.0779], ["O", "1a", 0.308, 0.4175, 0.392], ["O", "1a", 0.442, 0.0655, 0.4048], ["O", "1a", 0.4829, 0.1453, 0.0586], ["O", "1a", 0.5147, 0.871, 0.9381], ["O", "1a", 0.5668, 0.7644, 0.2734], ["O", "1a", 0.5793, 0.7004, 0.6296], ["O", "1a", 0.6401, 0.3881, 0.3508], ["O", "1a", 0.6489, 0.351, 0.6932], ["O", "1a", 0.7791, 0.1266, 0.1886], ["O", "1a", 0.8849, 0.7921, 0.1945], ["O", "1a", 0.9213, 0.6901, 0.509], ["O", "1a", 0.9503, 0.5985, 0.8249], ["O", "1a", 0.9504, 0.4746, 0.1572], ["O", "1a", 0.9843, 0.3671, 0.4853], ["O", "1a", 0.9962, 0.263, 0.8232], ["N", "1a", 0.3509, 0.2653, 0.7179], ["N", "1a", 0.6274, 0.5181, 0.9774], ["N", "1a", 0.7751, 0.0211, 0.5471], ["N", "1a", 0.8458, 0.9315, 0.8737]], "relaxed_in": "r²SCAN", "starting_structure": "a calculated one from the Materials Project"}, "values": {"r²SCAN_gap_without_the_coupling_eV": 3.64, "r²SCAN_gap_with_the_coupling_eV": 3.63, "valence_top_at": "zone-boundary point k = (0.5, 0.5, 0)", "conduction_bottom_at": "zone-boundary point k = (0, 0.5, 0)", "valence_spin_splitting_meV": 0, "valence_spin_splitting_coefficient_α_eV_Å": "under 0.05", "conduction_spin_splitting_meV": 0, "conduction_spin_splitting_coefficient_α_eV_Å": "under 0.05"}, "ground_state": {"method": "r²SCAN", "program": "dft", "energy_above_hull_meV_per_atom": 36, "magnetic_order": "none"}, "notes_on_the_results": {"notes": ["Without the coupling, neither edge is a threefold level that lies clear of the other bands, so no split-off energy is given.", "Spins at the valence edge: the band's two branches lie within 1 meV of each other. Near the zone-boundary point k = (0.5, 0.5, 0) they have no splitting that is linear in k, or one with a coefficient under 0.05 eV Å. The fit gives about 0.020, which is too small to be resolved here.", "Spins at the conduction edge: the band's two branches lie within 1 meV of each other. Near the zone-boundary point k = (0, 0.5, 0) they have no splitting that is linear in k, or one with a coefficient under 0.05 eV Å. The fit gives about 0.047, which is too small to be resolved here."]}, "run_times": {"this_property": ["r²SCAN+SOC single point with band energies (40 atoms, 3×3×3 k-mesh, with a search for the band edges over many further k-points): 4.3 min on 16 vCPUs (AMD EPYC)."]}}